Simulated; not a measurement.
{"formula": "VPd2Au", "space_group": "Cmcm", "property": "magnetic ground state among collinear orders", "method": {"name": "r²SCAN", "program": "dft", "known_error": "On metals of V to Ni other than oxides and halides in our tests, it told rightly whether a magnet has a net moment or is an antiferromagnet in 82 of 96, made strong magnets' net moments 14% too large on average, and gave moments to 13 of 22 that have no magnetic order. Its competing phases and elements may have used any of our builds. Put on one zero, their energies agreed within 0.13 meV per atom in nine of ten, but about one magnetic run in fifty ended in another state."}, "notes": ["The moments are spins alone, and a site's is that within a sphere whose radius is about 0.4 of its atom's shortest bond.", "The values with spin–orbit coupling rest on a further run, with no atom moved and the spins started along c. All the others leave it out.", "Plain r²SCAN's moments in the antiferromagnetic metals that we tested were about right where the measured ones are large, but 1 to 2 μB too high where those are about 2 μB or less. Plain r²SCAN also gives moments, small or large, to many metals that have no magnetic order."], "caution": "Some of these results are doubtful; see the notes after them.", "values": {"magnetic_order": "antiferromagnetic", "kind_of_order_is_decided_in_this_method": true, "net_moment_μB_per_formula_unit": 0.0, "site_moments_μB": {"V": [2.05, -2.05]}, "with_spin_orbit": {"sizes_of_spin_moments_μB": {"V": 2.04}}, "without_it_on_the_same_k_points": {"sizes_of_spin_moments_μB": {"V": 2.05}}, "list_of_orders": [{"order": "the ground state's order (spins opposed in all of the V–V pairs at 3.78 Å, all at 4.04 Å and none at 5.55 Å)", "energy_meV_per_magnetic_atom": -115}, {"order": "spins opposed in half of the V–V pairs at 3.78 Å, half at 4.04 Å and none at 5.55 Å", "energy_meV_per_magnetic_atom": -98}, {"order": "spins opposed in half of the V–V pairs at 3.78 Å, half at 4.04 Å and half at 5.55 Å", "energy_meV_per_magnetic_atom": -63}, {"order": "spins opposed in half of the V–V pairs at 3.78 Å, half at 4.04 Å and all at 5.55 Å", "energy_meV_per_magnetic_atom": -50}, {"order": "parallel spins", "energy_meV_per_magnetic_atom": 0}]}, "structure": {"cell": {"a": 5.593, "b": 9.538, "c": 4.592}, "sites": [["V", "4c", 0, 0.1607, 0.25], ["Pd", "8g", 0.2459, 0.914, 0.25], ["Au", "4c", 0, 0.6654, 0.25]], "relaxed_in": "r²SCAN", "starting_structure": "a calculated one from the Alexandria database"}, "ground_state": {"method": "r²SCAN", "program": "dft", "energy_above_hull_meV_per_atom": 0}, "notes_on_the_results": {"notes": ["By their coarse meshes of k-points, the list's energies can be several meV off.", "Spins are opposed in all of the V–V pairs at 3.83 Å and in all at 4.00 Å. The spins form alternating (001) layers, 2.3 Å apart.", "This is the lowest state found from ten collinear starts. The list's distances and energies, per V, are from rougher runs with fewer k-points, on the structure relaxed from parallel spins. With the two compared states relaxed and with the full k-points, this state lies 118 meV per V below parallel spins. The list leaves out further states, from −45 up."]}}